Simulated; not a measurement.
{"formula": "Tl2PrPmSe4", "space_group": "P2/m", "property": "effective masses", "method": {"name": "r²SCAN+rVV10 without spin–orbit coupling or phonons, as the bare bands' conductivity masses, averaged over each edge's carriers at 300 K", "program": "Our DFT code and BoltzTraP2 26.3.1", "known_error": "We have no test with 4f electrons in the core, and in our tests against HSE06 with spin–orbit coupling, r²SCAN's mean masses were 8% off for the electrons of 12 semiconductors and 13% off for the holes of nine, which were mostly too light."}, "notes": ["A carrier's mass is the harmonic mean over directions.", "The distance to the next band is the least at one k-point, among the states within 0.1 eV of the edge.", "Spin–orbit coupling on its heavy atoms can change the masses markedly.", "Real 4f levels, which are left out, can lie within the gap, and then take the place of a band edge.", "Coordinates of k are in the reciprocal axes of the conventional cell.", "The remaining notes are on the crystal's structure and ground state.", "Pr and Pm are calculated as trivalent, with their 4f electrons held in the core, so those moments and levels are left out. Their PAW files are pslibrary's, regenerated with an added f projector that was set by agreement with VASP.", "The gap in r²SCAN+rVV10 is typically 20 to 30% too narrow, by our tests.", "The ground state's values with spin–orbit coupling are our DFT code's without it, plus the changes that VASP finds in r²SCAN, since our DFT code can't add it with our PAW files that hold 4f electrons in the core."], "values": {"electron_mass_mₑ": 0.79, "electron_masses_by_direction_mₑ": {"along a": 0.53, "along b": 0.61, "normal to the ab plane": 4.0}, "electron_density_of_states_mass_mₑ": 1.3, "effective_density_of_conduction_states_at_300_K_per_cm3": 3.8e+19, "conduction_bottom_at": "zone-boundary point k = (0.5, 0.5, −0.5)", "distance_to_the_next_conduction_band_eV": 0.05, "hole_mass_mₑ": 0.29, "hole_masses_by_direction_mₑ": {"normal to the ab plane": 0.19, "along b": 0.38, "along a": 0.38}, "hole_density_of_states_mass_mₑ": 0.29, "effective_density_of_valence_states_at_300_K_per_cm3": 3.9e+18, "valence_top_at": "zone-boundary point k = (0, 0, 0.5)", "distance_to_the_next_valence_band_eV": 0.77}, "structure": {"cell": {"a": 7.413, "b": 4.279, "c": 8.054, "beta": 107.86}, "sites": [["Tl", "1a", 0, 0, 0], ["Tl", "1e", 0.5, 0.5, 0], ["Pr", "1f", 0, 0.5, 0.5], ["Pm", "1g", 0.5, 0, 0.5], ["Se", "2m", 0.2416, 0, 0.7146], ["Se", "2n", 0.2658, 0.5, 0.2871]], "relaxed_in": "r²SCAN+rVV10", "starting_structure": "a calculated one from the Alexandria database"}, "ground_state": {"method": "r²SCAN+rVV10", "program": "our DFT code", "energy_above_hull_meV_per_atom": 1, "magnetic_order_without_4f_moments": "none"}, "run_times": {"this_property": ["Our DFT code, r²SCAN+rVV10 single point with band energies (8 atoms, 36 k-points, bands at 64 k-points): 16 s on 4 vCPUs (Intel Xeon).", "Our DFT code, r²SCAN+rVV10 single point with band energies, 5 runs (8 atoms, 36 k-points): from 5 s (bands at 265 k-points) to 26 s (bands at 320 k-points) on 16 vCPUs, summing to 62 s.", "BoltzTraP2, band interpolation and Boltzmann transport (8 atoms, 3 bands, 677 irreducible k-points): 33 s on 4 vCPUs (AMD EPYC).", "Together these used 20 vCPU-minutes."]}}